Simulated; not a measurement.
{"formula": "TbNiB4", "space_group": "I4/mmm", "property": "electric field gradients and quadrupole couplings", "method": {"name": "r²SCAN", "program": "our DFT code", "known_error": "In our tests on 74 crystals, 83 quadrupole couplings of various elements lay typically 10% from the measured ones, and within 25% four times in five, though small ones can be far off."}, "notes": ["The gradients are for atoms at rest. Vzz is the tensor's principal value of largest size. A coupling is the size of eQVzz/h, for the isotope's tabulated quadrupole moment Q (Stone, IAEA, INDC(NDS)-0833, 2021). A site's number counts its element's sites in the structure's order.", "The gradient at Ni is less sure than the known error says. In our repeats of gradients over 0.3 × 10²¹ V/m² that passed our other checks, our DFT code's and VASP's sizes differed by over a quarter at 17 of 48 sites of Ni and 12 of 44 of Ir, against 4% of all others.", "In our tests on five metals of lanthanides with 4f in the core, each relaxed in both codes, our DFT code's and VASP's gradients at atoms other than the lanthanide and Pt differed by up to a quarter, and small ones and their asymmetries by more.", "Any hyperfine field from the 4f moments of Tb is left out.", "The remaining notes are on the crystal's structure and ground state.", "Tb is calculated as trivalent, with its 4f electrons held in the core, so their moment and levels are left out. Its PAW file is pslibrary's, regenerated with an added f projector that was set by agreement with VASP."], "caution": "Some of these results are doubtful; see the notes after them.", "structure": {"cell": {"a": 7.521, "c": 8.512}, "sites": [["Tb", "4d", 0, 0.5, 0.25], ["Tb", "4e", 0, 0, 0.2958], ["Ni", "8i", 0.2273, 0, 0], ["B", "16l", 0.2236, 0.388, 0], ["B", "16m", 0.2331, 0.2331, 0.1524]], "relaxed_in": "r²SCAN", "starting_structure": "a calculated one from the Materials Project"}, "values": {"sites": {"Tb1": {"Vzz_1e21_V_per_m2": null}, "Tb2": {"Vzz_1e21_V_per_m2": null}, "Ni": {"Vzz_1e21_V_per_m2": -3.48, "asymmetry": 0.8, "isotope": "61Ni", "quadrupole_coupling_size_MHz": 13.6, "highest_NQR_line_MHz": 7.5}, "B1": {"Vzz_1e21_V_per_m2": -0.82, "asymmetry": 0.6, "Vzz_axis": "at right angles to c (towards a neighbouring B)", "isotope": "11B", "quadrupole_coupling_size_MHz": 0.801, "highest_NQR_line_MHz": 0.424}, "B2": {"Vzz_1e21_V_per_m2": -1.0, "asymmetry": 0.46, "Vzz_axis": "at 21° to its shortest bond (to B)", "isotope": "11B", "quadrupole_coupling_size_MHz": 0.981, "highest_NQR_line_MHz": 0.507}}}, "ground_state": {"method": "r²SCAN", "program": "our DFT code", "energy_above_hull_meV_per_atom": 0, "magnetic_order_without_4f_moments": "none"}, "notes_on_the_results": {"notes": ["In 10²¹ V/m², Vzz comes out as −0.06 (asymmetry 0.00) at Tb1 and −7.22 (asymmetry 0.00) at Tb2. That isn't given as a value, since the 4f electrons are frozen as a round shell, which leaves out their own gradient.", "By Löwdin's projections, B1's p orbital along the axis of Vzz holds 0.91 electrons, and the two across it 0.84 each on average; B2's p orbital along the axis of Vzz holds 0.89 electrons, and the two across it 0.87 each on average. These counts move charge from anions to cations, so they compare only between sites with like neighbours, and to about 0.03 electron. In our tests an imbalance of under 0.2 electron followed the gradient poorly.", "At Ni, a coarser mesh of k-points may change the gradient by up to a quarter, or by 0.04 × 10²¹ V/m² where it is small."]}, "run_times": {"this_property": ["Our DFT code, r²SCAN single point with electric field gradients, 2 runs (24 atoms): 12 s (720 k-points) and 13 s (384 k-points) on 16 vCPUs (AMD EPYC).", "Our DFT code, r²SCAN single point (24 atoms, 384 k-points): 16 s on 16 vCPUs (AMD EPYC).", "Together these used 11 vCPU-minutes."]}}